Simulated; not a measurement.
{"formula": "ScAl3", "space_group": "P6_3/mmc", "property": "barrier to an atom's migration", "of": {"atom": "Al", "mechanism": "interstitial", "path": "the easiest that leads in all three directions"}, "method": {"name": "r²SCAN in a supercell, on paths from nudged elastic bands in the learned potential PET-OMat", "program": "The DFT code, with UPET 0.3.1 and ASE 3.30 for the paths", "known_error": ""}, "notes": ["The barrier is the least energy, above the lowest form of one isolated interstitial, at which the hops that were found join into one network in three directions. The energy to make the interstitial, its binding to other defects, and zero-point motion are left out.", "The potential's own figures, the hops' lengths and the size corrections come from structures that the learned potential PET-OMat relaxed and DFT didn't. The potential was trained on PBE.", "Each energy has its own size correction, for the strain between the defect and its periodic copies, which the potential finds in a cell of 288 atoms.", "Within one search, any second potential only recalculates the energies, with no atom moved, and its figures aren't given here.", "An element's sites are numbered in the order in which the structure lists them.", "The search follows a limited number of forms and hops, and can miss a lower path.", "Fixed settings of the search for hops, unless a run says otherwise: BFGS relaxes the defect's forms to 0.015 eV/Å or for 150 steps, whichever comes first. Each hop is first relaxed halfway along, in up to 5 of the roomiest ways past the atoms in between. Only hops that may bear on a barrier, and a few more, get a band, by one of those ways. Another way gets one only if its middle lies below that band's top, so a lower way can be missed. A band starts with 5 to 9 images between its ends, and has springs of 1 eV/Å² and the improved tangent. FIRE moves it to 0.3 eV/Å or for 25 steps, and then, with its top image climbing and looser limits for the others, to 0.04 eV/Å or for 80 steps. A band that passes a resting place is split there. A top image that hasn't settled is then moved on its own, by BFGS. A hop is given up if its ends relax to other places, if over 0.12 eV/Å is left on its top image, or if an atom jumps over 2.2 Å between images. In a larger cell BFGS relaxes each form and saddle to 0.01 eV/Å or for 110 steps, with a saddle kept from moving along its unstable mode, or along its band if none is found. It counts as lost there if its fastest atom's distance to one of its 4 nearest neighbours changes by over 0.3 Å. Any band still running 120 minutes into the search is stopped, and so is any relaxation at 180 minutes.", "Fixed settings of the denser bands in PET-OMat: up to 12 hops that still have no saddle, and may decide the easiest path or the barrier that was asked for, get such bands from two starts, and keep the lower. Those have 7 to 35 images between their ends, whatever number the run has set, and springs of 5 eV/Å². FIRE moves them whole for up to 250 steps, and only then do their top images climb, by BFGS. They are given up 220 minutes into the search, and in this potential the search's other two limits on time are 180 minutes longer than usual.", "Fixed settings of DFT's correction of a hop: it takes up to 10 quasi-Newton steps, which start from the potential's force constants and move no atom over 0.2 Å. They end once the next is predicted to change the energy by under 0.02 eV, or 0.06 after the last that is allowed, and that change is added. A saddle whose first forces reach 0.15 eV/Å (rms) is also tested by a step off it, if any step is left."], "structure": {"cell": {"a": 5.834, "c": 9.281}, "sites": [["Sc", "2a", 0, 0, 0], ["Sc", "2c", "1/3", "2/3", 0.25], ["Al", "6g", 0.5, 0, 0], ["Al", "6h", 0.8242, 0.6484, 0.25]], "relaxed_in": "r²SCAN", "starting_structure": "a calculated one from the Alexandria database"}, "values": {"barrier_in_all_three_directions_eV": 1.47, "hops_calculated_in_DFT": [{"between": "form B and form B", "atoms_move_by_Å": [2.98, 2.68, 1.35, 1.04], "saddle_above_the_lowest_form_eV": 1.47}, {"between": "form B and form B", "atoms_move_by_Å": [2.25, 2.19, 1.35, 1.04], "saddle_above_the_lowest_form_eV": 1.48}, {"between": "form A and form A", "atoms_move_by_Å": [2.3, 2.29], "saddle_above_the_lowest_form_eV": 1.48}, {"between": "form B and form B", "atoms_move_by_Å": [2.25, 2.19, 1.35, 1.04], "saddle_above_the_lowest_form_eV": 1.48}, {"between": "form B and form A", "atoms_move_by_Å": [2.68, 2.32, 1.04], "saddle_above_the_lowest_form_eV": 1.48}, {"between": "form B and form B", "atoms_move_by_Å": [2.68, 2.25, 1.35, 1.04], "saddle_above_the_lowest_form_eV": 1.48}, {"between": "form B and form A", "atoms_move_by_Å": [2.29, 2.19, 1.04], "saddle_above_the_lowest_form_eV": 1.48}, {"between": "form B and form B", "atoms_move_in_step": false, "atoms_move_by_Å": [3.64, 1.35, 1.04], "saddle_above_the_lowest_form_eV": 1.96}, {"between": "form B and form A", "atoms_move_by_Å": [3.38, 1.04], "saddle_above_the_lowest_form_eV": 1.96}, {"between": "form A and form A", "length_Å": 3.33, "direction": "along c", "saddle_above_the_lowest_form_eV": 1.96}, {"between": "form B and form B", "atoms_move_in_step": false, "atoms_move_by_Å": [3.47, 1.35, 1.04], "saddle_above_the_lowest_form_eV": 1.96}], "energy_above_the_lowest_form_eV": {"form B": 0.0, "form A": 0.06}, "neighbours_of_the_atom_that_moves_farthest": {"at_the_limiting_saddle": "5 Al at 2.37 to 2.62 Å and 3 Sc at 2.75 to 3.13 Å", "nearest_other_atom_there": "Al at 2.80 Å"}, "size_correction_in_the_barrier_eV": -0.12, "by_the_learned_potential_alone": {"barrier_in_all_three_directions_eV": 1.42, "energies_along_the_limiting_hop_without_size_correction_eV": [0.02, 0.02, 0.59, 1.56, 0.85, 0.01, 0.02], "limiting_hop_bows_by_Å": 0.5}}, "ground_state": {"method": "r²SCAN", "program": "dft", "energy_above_hull_meV_per_atom": 14, "magnetic_order": "none"}, "notes_on_the_results": {"notes": ["The supercell has 48 atoms and repeats every 9.3 Å, with the crystal's lattice held. The interstitial is neutral, since the crystal is a metal. PET-MAD was tried first, but didn't reach the saddle of a hop that might decide the barrier.", "As the potential relaxes it, without DFT, the interstitial can rest in several forms. Form A is at (0.67, 0.33, 0.07), with 6 Al at 2.45 to 2.53 Å and 4 Sc at 2.85 to 3.30 Å. Form B, which is 0.03 eV lower, is a pair of Al atoms 2.39 Å apart, in place of one on a site of Al1.", "For 4 of the other saddles, DFT's energy is that of a structure which the potential relaxed and DFT didn't, since DFT's forces on it were already small. The path also needs 1 other kind of hop, with a lower saddle, which this calculation left to the potential.", "On the potential's interstitial and saddle, r²SCAN found forces of 0.07 eV/Å (rms). Relaxing them in r²SCAN moved atoms by up to 0.05 Å. That took 1 step for the interstitial and 1 step for the saddle.", "Of 13 candidate hops, the potential has a finished band for 12. The search dropped 1 of the 13 beforehand, for lying over about 5 eV halfway or for sliding to another resting place. With no correction for the cell's size, it has the limiting hop's top at 1.56 eV. The lowest hop that this calculation left to the potential is one from form B to form A, in which 2 atoms move together, by 1.35 and 0.79 Å, with its top at 0.02 eV.", "The easiest path, which crosses the crystal in the ab plane, takes 0.05 eV, by a calculation that rests partly on structures which only the potential PET-MAD relaxed.", "The remaining notes are on the crystal's structure and ground state.", "The crystal lies 14 meV per atom above another structure of this formula, one from the Materials Project in space group Pm-3m."]}, "run_times": {"this_property": ["The learned potential PET-MAD, relaxations and nudged elastic bands for an interstitial's hops, then single points of the smaller cell in PET-OMat (49 atoms, at least 10 paths, minima and saddles relaxed again with 289 atoms): 8.8 min on 16 vCPUs (AMD EPYC).", "The learned potential PET-OMat, relaxations and nudged elastic bands for an interstitial's hops, then single points of the smaller cell in PET-MAD (49 atoms, at least 12 paths, minima and saddles relaxed again with 289 atoms): 3.5 min on 16 vCPUs (AMD EPYC).", "The learned potential PET-OMat, finite-difference Hessian to precondition DFT's steps, 13 runs (49 atoms): 18 to 33 s each on 4 vCPUs, summing to 5.3 min.", "r²SCAN single point, 22 runs (49 atoms, 80 k-points): 12 to 53 s each on 16 vCPUs (AMD EPYC), summing to 9.7 min.", "Together these used 6.2 vCPU-hours."]}}